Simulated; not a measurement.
{"formula": "InHf3F15", "space_group": "R-3c", "property": "spin–orbit splittings at the band edges", "method": {"name": "r²SCAN with spin–orbit coupling", "program": "dft", "known_error": "In our tests on 11 semiconductors with no atom heavier than tellurium, r²SCAN's split-off energies were typically 5% under the measured ones (in Carrier and Wei, arXiv:cond-mat/0403409), while its gaps are usually too narrow, and its spin splittings have had only one test against measurement (Sakano et al., arXiv:1205.3005)."}, "notes": ["The bands, and so the gap, were made self-consistent with spin–orbit coupling, with no atom moved.", "The crystal has an inversion, which with time reversal keeps every level twofold, so no band's spins are split.", "The remaining notes are on the crystal's structure and ground state.", "The gap of a halide in r²SCAN is typically 25 to 35% too narrow, by our tests."], "structure": {"cell": {"a": 12.065, "c": 11.078}, "sites": [["In", "6a", 0, 0, 0.25], ["Hf", "18e", 0.4302, 0, 0.25], ["F", "18e", 0.7125, 0, 0.25], ["F", "36f", 0.0505, 0.4746, 0.6239], ["F", "36f", 0.0764, 0.1594, 0.1382]], "relaxed_in": "r²SCAN", "starting_structure": "a guess, made by putting other elements into another crystal's structure, and relaxing or resizing it with learned potentials"}, "values": {"r²SCAN_gap_without_the_coupling_eV": 7.04, "r²SCAN_gap_with_the_coupling_eV": 7.03, "valence_top_at": "Γ", "conduction_bottom_at": "Γ", "valence_spin_splitting_meV": 0, "valence_spin_splitting_coefficient_α_eV_Å": 0, "conduction_spin_splitting_meV": 0, "conduction_spin_splitting_coefficient_α_eV_Å": 0}, "ground_state": {"method": "r²SCAN", "program": "dft", "energy_above_hull_meV_per_atom": 0, "magnetic_order": "none"}, "notes_on_the_results": {"notes": ["Without the coupling, neither edge is a threefold level that lies clear of the other bands, so no split-off energy is given."]}, "run_times": {"this_property": ["r²SCAN+SOC single point with band energies (38 atoms, 3×3×3 k-mesh, with a search for the band edges over many further k-points): 30 s on 16 vCPUs (AMD EPYC)."]}}